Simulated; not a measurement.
{"formula": "K2HgSnSe4", "space_group": "I-42m", "property": "infrared spectrum", "method": {"name": "r²SCAN+rVV10, from the harmonic vibrations at Γ and the Born charges, with the response to a field in r²SCAN", "program": "dft", "known_error": "In our tests of r²SCAN on 200 measured infrared and Raman lines of 41 crystals, half of the frequencies were within 1.6% and nine in ten within 7%, soft ones worst, but no intensity was compared with a measurement."}, "notes": ["By symmetry, the optical modes are 2A1 + B1, seen in Raman spectra alone; 4B2 + 6E, seen in both Raman and infrared spectra; and 2A2, seen in neither.", "Only a few kinds of bond are examined in naming a mode's motion, so it may also stretch others.", "The lines are at their harmonic, transverse frequencies. Stability away from Γ wasn't calculated. Intensities are areas, averaged over directions and for a mole of the formula as it's written. A relative one has the largest as 100, and is null where symmetry forbids the line. Brackets give the direction of the field that is absorbed. Only the main shares of the kinetic energy are given.", "The values leave out spin–orbit coupling.", "The remaining notes are on the crystal's structure and ground state.", "The gap in r²SCAN+rVV10 is typically 20 to 30% too narrow, by our tests."], "caution": "Some of these results are doubtful; see the notes after them.", "structure": {"cell": {"a": 8.007, "c": 6.994}, "sites": [["K", "4c", 0, 0.5, 0], ["Hg", "2a", 0, 0, 0], ["Sn", "2b", 0, 0, 0.5], ["Se", "8i", 0.1743, 0.1743, 0.2685]], "relaxed_in": "r²SCAN+rVV10", "starting_structure": "a measured one from the Crystallography Open Database"}, "values": {"infrared_active_lines": 10, "strongest_line_cm-1": 144, "its_intensity_km_per_mol": 377, "total_intensity_km_per_mol": 1148, "highest_polar_longitudinal_frequency_cm-1": 253, "lines": [{"frequency_cm-1": 36, "symmetry": "E (⊥ c)", "relative_intensity": 2, "raman_active": true, "kinetic_energy": "Hg 61%, Se 20%, Sn 15%"}, {"frequency_cm-1": 78, "symmetry": "A2", "relative_intensity": null, "raman_active": false, "kinetic_energy": "Se 89%"}, {"frequency_cm-1": 79, "symmetry": "E (⊥ c)", "relative_intensity": 12, "raman_active": true, "kinetic_energy": "K 61%, Se 26%"}, {"frequency_cm-1": 83, "symmetry": "B2 (∥ c)", "relative_intensity": 2, "raman_active": true, "kinetic_energy": "K 81%, Hg 18%"}, {"frequency_cm-1": 97, "symmetry": "E (⊥ c)", "relative_intensity": 6, "raman_active": true, "kinetic_energy": "Se 46%, K 39%"}, {"frequency_cm-1": 99, "symmetry": "B1", "relative_intensity": null, "raman_active": true, "kinetic_energy": "Se 100%"}, {"frequency_cm-1": 100, "symmetry": "B2 (∥ c)", "relative_intensity": 7, "raman_active": true, "kinetic_energy": "Hg 35%, Se 34%, Sn 26%"}, {"frequency_cm-1": 124, "symmetry": "E (⊥ c)", "relative_intensity": 4, "raman_active": true, "kinetic_energy": "Se 75%, K 18%", "motion": "stretches Hg–Se"}, {"frequency_cm-1": 138, "symmetry": "E (⊥ c)", "relative_intensity": 84, "raman_active": true, "kinetic_energy": "K 66%, Se 33%"}, {"frequency_cm-1": 143, "symmetry": "A1", "relative_intensity": null, "raman_active": true, "kinetic_energy": "Se 100%", "motion": "stretches Hg–Se"}, {"frequency_cm-1": 144, "symmetry": "B2 (∥ c)", "relative_intensity": 100, "raman_active": true, "kinetic_energy": "Se 67%, Hg 16%", "motion": "stretches Hg–Se"}, {"frequency_cm-1": 149, "symmetry": "A2", "relative_intensity": null, "raman_active": false, "kinetic_energy": "K 89%"}, {"frequency_cm-1": 190, "symmetry": "A1", "relative_intensity": null, "raman_active": true, "kinetic_energy": "Se 100%", "motion": "stretches Sn–Se"}, {"frequency_cm-1": 224, "symmetry": "E (⊥ c)", "relative_intensity": 47, "raman_active": true, "kinetic_energy": "Se 56%, Sn 43%", "motion": "stretches Sn–Se"}, {"frequency_cm-1": 240, "symmetry": "B2 (∥ c)", "relative_intensity": 41, "raman_active": true, "kinetic_energy": "Se 54%, Sn 43%", "motion": "stretches Sn–Se"}]}, "ground_state": {"method": "r²SCAN+rVV10", "program": "dft", "energy_above_hull_meV_per_atom": 0, "magnetic_order": "none"}, "notes_on_the_results": {"notes": ["The second strongest line, at 138 cm⁻¹, is 84% as strong as the strongest, so a small error could make them change places.", "The Born charges, as means over directions and each element's atoms, are 1.23 for K, 2.45 for Hg, 2.88 for Sn and −1.95 for Se. A line's dipole needn't follow from the mean Born charges, since their principal values run from 1.88 to 3.59 for Hg, from 2.21 to 4.22 for Sn and from −2.48 to −1.40 for Se."]}, "run_times": {"this_property": ["r²SCAN+rVV10 finite-difference Γ-point phonons with their ground state (8 atoms, 4×4×4 k-mesh): 25 s on 16 vCPUs (AMD EPYC).", "r²SCAN DFPT permittivity and Born charges with their ground state (8 atoms, 4×4×4 k-mesh, further k-points of its own for the field's response): 21 s on 4 vCPUs (Intel Xeon 6975P-C).", "Together these used 8.1 vCPU-minutes."]}}